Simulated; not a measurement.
{"formula": "ScVO4", "space_group": "I4_1/a", "property": "effective masses", "method": {"name": "r²SCAN without spin–orbit coupling or phonons, as the bare bands' conductivity masses, averaged over each edge's carriers at 300 K", "program": "The DFT code and BoltzTraP2 26.3.1", "known_error": "We have no test on bands as narrow as its electrons', whose masses depend strongly on the functional, and whose real carriers often hop as small polarons, while in our tests the holes' masses of nine semiconductors were 13% off HSE06's."}, "notes": ["A carrier's mass is the harmonic mean over directions.", "The distance to the next band is the least at one k-point, among the states within 0.1 eV of the edge.", "The remaining notes are on the crystal's structure and ground state.", "In our tests on thirteen oxides of pentavalent V, the gap in r²SCAN was from 13% narrower than the measured one to 30% wider, and more often wider."], "values": {"electron_mass_mₑ": 4.0, "electron_masses_by_direction_mₑ": {"in the ab plane": 2.8, "along c": 26}, "electron_density_of_states_mass_mₑ": 6.5, "effective_density_of_conduction_states_at_300_K_per_cm3": 4.1e+20, "conduction_bottom_at": "Γ", "distance_to_the_next_conduction_band_eV": 0.0, "hole_mass_mₑ": 2.8, "hole_masses_by_direction_mₑ": {"in the ab plane": 1.9, "along c": 40}, "hole_density_of_states_mass_mₑ": 7.3, "effective_density_of_valence_states_at_300_K_per_cm3": 4.9e+20, "valence_top_at": "Γ", "distance_to_the_next_valence_band_eV": 0.0}, "structure": {"origin_choice": 2, "cell": {"a": 4.851, "c": 10.622}, "sites": [["Sc", "4a", 0, 0.25, 0.125], ["V", "4b", 0, 0.25, 0.625], ["O", "16f", 0.1618, 0.0111, 0.2929]], "relaxed_in": "r²SCAN", "starting_structure": "a calculated one from the Open Quantum Materials Database"}, "ground_state": {"method": "r²SCAN", "program": "dft", "energy_above_hull_meV_per_atom": 24, "magnetic_order": "none"}, "notes_on_the_results": {"notes": ["Two bands meet at the valence top.", "The remaining notes are on the crystal's structure and ground state.", "The crystal lies 24 meV per atom above another structure of this formula, a measured one (COD 4501809) in space group I4_1/amd."]}, "run_times": {"this_property": ["r²SCAN single point with band energies (12 atoms, 75 k-points, bands at 67 k-points): 7 s on 4 vCPUs (AMD EPYC).", "r²SCAN single point with band energies, 4 runs (12 atoms, 75 k-points): from 9 s (bands at 281 k-points) to 15 s (bands at 320 k-points) on 16 vCPUs, summing to 45 s.", "BoltzTraP2, band interpolation and Boltzmann transport (12 atoms, 6 bands, 582 irreducible k-points): 11 s on 4 vCPUs (Intel Xeon).", "Together these used 13 vCPU-minutes."]}}